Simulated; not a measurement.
{"material": "amorphous Sn₆₀In₄₀ oxide", "family": "amorphous oxide semiconductors", "design": {"base": "Sn", "second": "In", "second_percent": 40, "third": null, "third_percent": 0, "fourth": null, "fourth_percent": 0}, "nominal_atomic_percent": {"In": 14.29, "O": 64.29, "Sn": 21.43}, "method": "One cell of this glass, which learned potentials quenched from the melt and DFT then relaxed. One cell's values scatter about the glass's. Springs kept the hot anions from pairing. So fast a quench leaves more disorder than a real glass has, and the composition may really crystallise or unmix. VASP then calculated the cells in r²SCAN+rVV10 at one k-point, without spin. A learned potential proposes how the ions follow a strain or a field, and directions in which it slides are pinned. That can leave one cell's modulus a fifth too high. The moduli are Voigt's averages, an upper bound. Neighbours are counted within 1.32 times the cation's usual distance to its three nearest anions, and their means are over the cations. The mean bond length averages each kind of bond's median. The formation energy is from the elements' crystals and molecules, with no correction. The electrons' responses are plain r²SCAN's. The spectrum is of independent electrons on a finer mesh, with the empty bands raised by HSE06's shift. Tauc's line is fitted where α is 30,000 to 200,000 per cm, and no gap is given where it ends well below the cells' lowest transitions. The index is at 633 nm, from ε∞ in a finite field, with that spectrum's dispersion.", "check_against_measurements": {"summary": "Against measurements on dense films and bulk glasses of oxides and oxynitrides, this method's mean error, and its root-mean-square error in a change, were: density 1% low and 5% (45 cases); Young's modulus 18% low and 21% (29 cases); index 1% high and 3% (34 cases); dielectric constant κ 3% low and 37% (76 cases); Tauc gap 13% low and 23% (31 cases, and 1 with no value). Over amorphous materials of all sorts, they were 1% high and 2% for 50 bond lengths, and 1% high and 13% for 53 coordination numbers. No formation energy or thermal conductivity was compared.", "properties": {"density": {"bar": "met", "least_change_taken_as_resolved": "12%"}, "Young's modulus": {"bar": "missed, with an error in a change of 21% (23% among films), against a bar of 11% and 64% for predicting no change", "least_change_taken_as_resolved": "26%"}, "refractive index": {"bar": "missed, with an error in a change of 4.1% among films, against a bar of 3.5% and 19% for predicting no change", "least_change_taken_as_resolved": "7%"}, "dielectric constant κ": {"bar": "missed, with an error in a change of 37% (45% among films), against a bar of 15% and 90% for predicting no change", "least_change_taken_as_resolved": "57%"}, "mean bond length": {"bar": "missed, with an error in a change of 2.7% among films, against a bar of 2% and 22% for predicting no change", "least_change_taken_as_resolved": "4%"}, "mean coordination number": {"bar": "missed, with an error in a change of 13% (15% among films), against a bar of 10% and 69% for predicting no change", "least_change_taken_as_resolved": "17%"}}}, "atoms_in_the_cell": {"In": 14, "O": 63, "Sn": 21}, "density_g_per_cm3": 6.621, "youngs_modulus_gpa": 113.132, "mean_coordination": 5.857, "mean_bond_length_angstrom": 2.108, "formation_energy_ev_per_atom": -1.763, "static_dielectric_constant": 14.84, "tauc_gap_ev": 2.174, "bulk_modulus_gpa": 118.0, "shear_modulus_gpa": 42.207, "hse06_gap_between_levels_at_gamma_ev": 2.101, "failures": [], "structure_from_the_learned_potential": {"cubic_cell_side_angstrom": 10.882, "positions_angstrom": {"In": [[1.323, 5.604, 6.725], [4.528, 9.939, 10.576], [10.617, 5.933, 9.947], [4.312, 9.81, 3.269], [1.267, 8.387, 4.774], [1.878, 3.277, 10.006], [4.512, 6.021, 7.812], [3.95, 6.298, 0.039], [4.969, 3.677, 2.262], [2.143, 1.083, 7.586], [9.433, 5.587, 4.785], [7.347, 0.649, 9.066], [6.446, 3.804, 4.882], [7.464, 10.293, 1.005]], "O": [[3.087, 10.71, 1.113], [3.462, 5.465, 1.948], [2.326, 9.193, 3.193], [4.178, 3.703, 4.227], [2.621, 8.452, 6.527], [0.228, 10.483, 1.622], [8.811, 5.916, 0.494], [8.089, 6.987, 3.441], [3.548, 9.912, 8.711], [0.768, 4.318, 8.328], [3.494, 8.264, 0.598], [3.281, 5.677, 6.164], [9.197, 4.323, 9.185], [1.068, 9.553, 10.24], [1.669, 3.509, 2.929], [8.809, 9.358, 7.072], [2.461, 2.71, 6.116], [1.17, 4.916, 0.189], [5.878, 4.749, 6.694], [6.842, 5.715, 9.381], [8.892, 0.184, 10.483], [0.808, 10.259, 7.77], [6.031, 3.893, 0.536], [8.449, 8.436, 0.994], [5.986, 6.758, 0.805], [3.043, 7.013, 9.077], [10.337, 8.606, 3.352], [0.255, 10.251, 5.085], [5.757, 5.419, 3.491], [5.776, 0.868, 10.536], [0.635, 7.282, 1.14], [8.439, 6.158, 6.635], [5.982, 9.297, 2.145], [0.478, 1.778, 9.073], [10.368, 5.554, 2.852], [0.146, 1.754, 6.412], [8.346, 4.023, 4.073], [3.522, 0.21, 6.253], [0.142, 4.36, 5.53], [1.908, 6.379, 3.925], [6.553, 9.261, 10.147], [3.661, 2.78, 0.849], [9.125, 7.406, 9.282], [3.316, 2.056, 9.073], [4.08, 4.629, 9.545], [5.781, 1.958, 5.699], [1.966, 1.177, 3.945], [6.187, 10.705, 7.543], [5.534, 9.83, 5.069], [6.538, 2.52, 3.076], [8.919, 2.921, 0.921], [0.526, 7.12, 8.264], [4.617, 7.67, 3.845], [8.389, 0.401, 2.526], [10.277, 1.844, 3.527], [8.568, 3.462, 6.674], [6.852, 2.961, 9.111], [1.093, 1.889, 0.62], [4.312, 1.062, 3.153], [5.489, 7.791, 7.462], [8.664, 0.386, 5.131], [10.788, 7.077, 5.775], [8.985, 1.156, 7.921]], "Sn": [[9.565, 7.62, 7.351], [10.052, 10.846, 6.668], [8.497, 2.48, 2.786], [10.866, 0.446, 10.61], [4.968, 2.776, 10.033], [1.381, 5.368, 2.185], [2.494, 1.565, 2.026], [7.86, 4.186, 10.752], [6.263, 7.307, 2.743], [10.092, 10.629, 3.41], [6.835, 0.279, 5.732], [10.12, 2.935, 7.826], [1.737, 9.06, 1.263], [7.525, 4.697, 7.774], [0.865, 2.709, 4.682], [9.602, 7.245, 2.081], [1.927, 8.658, 8.508], [3.816, 5.829, 4.206], [3.84, 1.778, 4.994], [7.444, 7.429, 10.385], [4.537, 9.41, 6.907]]}}, "structure_relaxed_by_dft": {"cubic_cell_side_angstrom": 10.861, "positions_angstrom": {"In": [[1.328, 5.603, 6.714], [4.511, 9.928, 10.552], [10.599, 5.931, 9.936], [4.301, 9.792, 3.276], [1.27, 8.368, 4.761], [1.892, 3.284, 9.971], [4.513, 6.001, 7.815], [3.943, 6.283, 0.049], [4.962, 3.651, 2.268], [2.15, 1.061, 7.574], [9.416, 5.582, 4.778], [7.339, 0.646, 9.054], [6.461, 3.793, 4.884], [7.435, 10.277, 1.007]], "O": [[3.068, 10.703, 1.092], [3.458, 5.458, 1.956], [2.324, 9.171, 3.178], [4.164, 3.696, 4.23], [2.622, 8.419, 6.514], [0.241, 10.486, 1.622], [8.789, 5.898, 0.498], [8.078, 6.991, 3.453], [3.538, 9.896, 8.684], [0.766, 4.314, 8.311], [3.488, 8.251, 0.593], [3.287, 5.659, 6.165], [9.18, 4.316, 9.16], [1.058, 9.543, 10.214], [1.664, 3.507, 2.927], [8.777, 9.344, 7.04], [2.461, 2.701, 6.12], [1.176, 4.912, 0.187], [5.861, 4.743, 6.681], [6.802, 5.713, 9.361], [8.879, 0.173, 10.459], [0.8, 10.222, 7.746], [6.024, 3.884, 0.544], [8.426, 8.422, 0.985], [5.972, 6.746, 0.815], [3.029, 6.989, 9.062], [10.318, 8.595, 3.332], [0.265, 10.23, 5.074], [5.761, 5.401, 3.488], [5.772, 0.872, 10.536], [0.629, 7.273, 1.126], [8.418, 6.146, 6.635], [5.974, 9.274, 2.159], [0.478, 1.77, 9.042], [10.35, 5.546, 2.842], [0.14, 1.751, 6.385], [8.343, 4.026, 4.032], [3.517, 0.193, 6.221], [0.137, 4.353, 5.536], [1.899, 6.358, 3.934], [6.527, 9.249, 10.121], [3.651, 2.776, 0.845], [9.09, 7.404, 9.261], [3.324, 2.028, 9.055], [4.057, 4.605, 9.535], [5.774, 1.956, 5.702], [1.957, 1.17, 3.934], [6.176, 10.682, 7.538], [5.552, 9.795, 5.057], [6.532, 2.494, 3.08], [8.897, 2.894, 0.897], [0.515, 7.11, 8.254], [4.6, 7.653, 3.869], [8.381, 0.397, 2.514], [10.264, 1.847, 3.511], [8.539, 3.457, 6.637], [6.836, 2.957, 9.086], [1.078, 1.913, 0.61], [4.305, 1.06, 3.143], [5.49, 7.773, 7.468], [8.653, 0.382, 5.111], [10.754, 7.073, 5.761], [8.964, 1.161, 7.898]], "Sn": [[9.538, 7.612, 7.336], [10.036, 10.825, 6.651], [8.486, 2.469, 2.77], [10.845, 0.455, 10.586], [4.961, 2.763, 10.019], [1.381, 5.361, 2.181], [2.475, 1.566, 2.014], [7.843, 4.179, 10.728], [6.246, 7.29, 2.758], [10.083, 10.615, 3.401], [6.83, 0.278, 5.731], [10.102, 2.935, 7.789], [1.73, 9.046, 1.253], [7.505, 4.683, 7.762], [0.866, 2.71, 4.676], [9.579, 7.234, 2.072], [1.922, 8.635, 8.492], [3.813, 5.809, 4.209], [3.836, 1.777, 4.985], [7.413, 7.422, 10.361], [4.534, 9.379, 6.886]]}}, "run_times": ["melt and quench on the learned potential PET-MAD-S 1.6, 6 runs (98 atoms): 6,487 to 17,999 s each on 4 vCPUs (AMD EPYC).", "r²SCAN+rVV10 relaxation in VASP, 6 runs (98 atoms): 391 to 2,190 s each on 16 vCPUs (AMD EPYC, Intel Xeon).", "r²SCAN response to a field in VASP, 4 runs (98 atoms): 2,115 to 4,206 s each on 16 vCPUs (AMD EPYC).", "r²SCAN+rVV10 force constants in VASP, 4 runs (98 atoms): 833 to 1,812 s each on 16 vCPUs (AMD EPYC, Intel Xeon).", "r²SCAN+rVV10 elastic constants in VASP, 6 runs (98 atoms): 1,360 to 2,869 s each on 16 vCPUs (AMD EPYC, Intel Xeon).", "HSE06 levels in VASP, 4 runs (98 atoms): 225 to 320 s each on 16 vCPUs (AMD EPYC, Intel Xeon).", "r²SCAN optical spectrum in VASP, 4 runs (98 atoms): 1,188 to 1,958 s each on 16 vCPUs (AMD EPYC, Intel Xeon)."]}